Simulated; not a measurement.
{"formula": "Ba2B2O5", "space_group": "P-1", "property": "relaxed structure and formation energy", "method": {"name": "r²SCAN", "program": "dft", "known_error": "On oxides and halides in our tests, it missed measured formation enthalpies by 0.07 eV per atom and volumes by 1% on average. Its competing phases and elements may have used any of our builds. Put on one zero, their energies agreed within 0.13 meV per atom in nine of ten, but about one magnetic run in fifty ended in another state."}, "notes": ["A learned potential took the relaxation's first steps, and DFT finished it. No distortion of lower symmetry was looked for, except any that an order of spins or orbitals brings, so the crystal may be unstable against one.", "The hull is built from a list of measured and predicted phases of these elements, in the same method. Most of those were relaxed by a learned potential and then loosely by DFT, which in a few left the potential's cell as it was.", "A label such as Ba1 counts that element's sites, in the structure's order.", "The formation energy is relative to bcc Ba, α-rhombohedral B and O₂ molecules.", "The relaxed crystal is itself among the listed phases, one from the Materials Project.", "The gap in r²SCAN is typically 20 to 30% too narrow, by our tests."], "structure": {"cell": {"a": 4.341, "b": 6.446, "c": 10.413, "alpha": 77.23, "beta": 88.77, "gamma": 86.83}, "sites": [["Ba", "2i", 0.2163, 0.1831, 0.0754], ["Ba", "2i", 0.2611, 0.7221, 0.5905], ["B", "2i", 0.3088, 0.6259, 0.2064], ["B", "2i", 0.3343, 0.1422, 0.6822], ["O", "2i", 0.1973, 0.4285, 0.2444], ["O", "2i", 0.2271, 0.1572, 0.5583], ["O", "2i", 0.285, 0.9764, 0.7841], ["O", "2i", 0.2873, 0.7509, 0.0836], ["O", "2i", 0.4715, 0.6894, 0.3088]], "relaxed_in": "r²SCAN", "before_relaxation": {"source": "a calculated one from the Materials Project", "space_group": "P-1", "cell": {"a": 4.358, "b": 6.459, "c": 10.485, "alpha": 77.16, "beta": 88.81, "gamma": 86.7}, "sites": [["Ba", "2i", 0.2147, 0.1844, 0.0763], ["Ba", "2i", 0.2617, 0.7201, 0.5904], ["B", "2i", 0.3074, 0.6292, 0.2062], ["B", "2i", 0.3349, 0.1414, 0.6816], ["O", "2i", 0.194, 0.4328, 0.244], ["O", "2i", 0.2271, 0.1595, 0.5582], ["O", "2i", 0.2851, 0.9742, 0.7821], ["O", "2i", 0.2884, 0.7539, 0.0838], ["O", "2i", 0.469, 0.6924, 0.3082]]}}, "values": {"formation_energy_eV_per_atom": -2.969, "energy_above_hull_meV_per_atom": 9, "cohesive_energy_eV_per_atom": 6.38, "band_gap_eV": 4.51, "gap_is_direct": false, "least_direct_gap_eV": 4.72, "density_g_per_cm3": 4.4, "volume_Å3_per_atom": 15.76, "magnetic_order": "none", "dimensions_of_bonding": 3, "is_polar": false, "nearest_neighbours_Å": {"B–O": 1.35, "Ba–O": 2.61}, "neighbours": {"Ba1": "6 O at 2.61 to 2.77 Å [1 more O at 3.57 Å]", "Ba2": "8 O at 2.63 to 3.10 Å", "B1 and B2": "3 O at 1.35 to 1.44 Å", "O1, O2, O3 and O4": "1 B at 1.35 to 1.36 Å and 3 Ba at 2.61 to 2.93 Å", "O5": "2 B at 1.43 and 1.44 Å (136° apart) and 2 Ba at 2.82 and 3.10 Å"}, "shortest_distances_of_other_pairs_Å": {"Ba–B": 3.1, "Ba–Ba": 3.72}, "lowest_mixture_of_other_formulas": [{"formula": "Ba3(BO3)2", "space_group": "C2/c", "share_of_atoms": 0.611, "formation_energy_eV_per_atom": -3.026, "structure_is_from": "our own calculations"}, {"formula": "BaB2O4", "space_group": "P2_1/c", "share_of_atoms": 0.389, "formation_energy_eV_per_atom": -2.903, "structure_is_from": "our own calculations"}], "energy_above_that_mixture_meV_per_atom": 9}, "notes_on_the_results": {"notes": ["Through its 6 O, Ba1 shares edges with 6 Ba, and corners with 6 B. Through its 8 O, Ba2 shares edges with 7 Ba and 3 B, and corners with 4 B. Through its 3 O, B1 shares an edge with 1 Ba, and corners with 6 Ba and 1 B (B–O–B 136°). Through its 3 O, B2 shares edges with 2 Ba, and corners with 4 Ba and 1 B (B–O–B 136°).", "The BaB₂O₄ in the mixture lies 8 meV per atom below a measured form, which is in space group R3c (COD 2015570).", "Another structure of this formula, one from the Materials Project in space group P2_1/c, lies 5 meV per atom below the crystal, which counts as a tie, and has nearly the same volume.", "No moments survive from a start with parallel spins.", "The band gap is indirect, from the zone-boundary point k = (0, 0.5, 0) to Γ. The least direct gap lies at Γ. Here k is in the reciprocal axes of the conventional cell."]}, "run_times": {"relaxation_and_ground_state": ["The learned potential PET-MAD, first guess at the structure, which DFT may not use (18 atoms): 13 s on 4 vCPUs (AMD EPYC).", "r²SCAN single point, 2 runs (18 atoms): 8 s (36 k-points, spin-polarised) and 18 s (150 k-points) on 16 vCPUs (AMD EPYC).", "r²SCAN relaxation (18 atoms, 36 k-points, 7 steps): 13 s on 16 vCPUs (AMD EPYC).", "r²SCAN single point with band energies (18 atoms, 36 k-points, bands at 101 k-points): 13 s on 16 vCPUs (AMD EPYC).", "r²SCAN single point with band energies (18 atoms, 36 k-points, bands at 14 k-points): 11 s on 4 vCPUs (AMD EPYC).", "Together these used 15 vCPU-minutes."]}}